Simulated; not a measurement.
{"formula": "Ga2GeTe", "space_group": "I-42d", "property": "point defect", "of": {"defect": "N on Te's site"}, "method": {"name": "r²SCAN+rVV10 supercell at one k-point, searched from several starting structures in PBEsol, corrected for its size, and set against HSE06's band edges", "program": "VASP 6.6.1, with our DFT code for the band edges and the permittivity, and pydefect 0.10.1 for the correction", "known_error": "Twenty-four acceptors' levels were 0.26 eV from measured ones on average, and mostly too deep; formation energies were 0.5 eV off for Schottky and Frenkel pairs, nearly all in halides, and a like calculation of neutral oxygen vacancies was 0.8 eV off."}, "notes": ["Charges from +1 to −1 were calculated, in a supercell of 48 atoms whose images lie 11.1 Å apart. There, at one mean-value k-point, away from Γ, VASP relaxed eight defect structures with PBEsol, and then, with r²SCAN+rVV10, the best at each charge that the defect held. A relaxation stops, often at its first step in the second functional, once it is predicted to gain under 4 meV more in the first or 8 meV in the second, and that gain is counted. One that runs out of steps may have up to 50 meV left. The size correction (after Kumagai and Oba) uses a static permittivity of 15.7 to 16.3 by axis.", "N₂ is taken as no richer than at 1000 K and 1 bar, and all else is at 0 K.", "Only the nearest neighbours are listed, so longer bonds may be left out.", "The remaining notes are on the crystal's structure and ground state.", "Without spin–orbit coupling, a narrow gap in r²SCAN+rVV10 of a compound of Sb, Te, Hg or Tl can be too wide as well as too narrow.", "With spin–orbit coupling a gap in r²SCAN+rVV10 is usually too narrow, so it needn't be nearer the real one than the gap without."], "caution": "Some of these results are doubtful; see the notes after them.", "structure": {"cell": {"a": 5.934, "c": 11.879}, "sites": [["Ga", "8d", 0.2056, 0.25, 0.125], ["Ge", "4a", 0, 0, 0], ["Te", "4b", 0, 0, 0.5]], "relaxed_in": "r²SCAN+rVV10", "starting_structure": "a calculated one from the Alexandria database"}, "values": {"host_band_gap_eV": 1.13, "stable_charges": [0, -1], "transition_levels": [{"charges": "0/-1", "above_valence_band_eV": 0.01, "below_conduction_band_eV": 1.12, "kind": "shallow acceptor"}], "formation_energy_with_fermi_level_at_valence_band_top_eV": {"0": 2.58, "-1": 2.6}, "formation_energy_with_fermi_level_in_mid_gap_eV": 2.03, "growth_for_these_energies": {"favours_the_defect": "most", "chemical_potentials_from_elements_at_0_K_eV": {"N": -1.43, "Te": -0.9}, "in_equilibrium_with": ["elemental Ga", "elemental Ge", "solid GaN from the Materials Project"]}}, "ground_state": {"method": "r²SCAN+rVV10", "program": "our DFT code", "energy_above_hull_meV_per_atom": 0, "magnetic_order": "none"}, "notes_on_the_results": {"notes": ["Aligned by the mean electrostatic potential, HSE06's valence-band top lies 0.13 eV below r²SCAN+rVV10's, and its conduction-band bottom 0.23 eV above r²SCAN+rVV10's, whose gap is 0.77 eV with the supercell's settings. These values leave out spin–orbit coupling, which narrows the ground state's gap by 0.17 eV. Unless it is said below, a deep level stays put while those edges move, so its depth changes by that edge's shift.", "The level (0/−1) is shallow: no deeper state of its hole was found by a search that began in PBEsol, and a hydrogen-like model with a calculated band mass of 0.28 free-electron masses binds it by roughly 0.015 eV.", "At a charge of −1, it has 4 Ga at 2.08 to 2.10 Å, where Te had 4 Ga at 2.73 Å.", "With the Fermi level at the valence-band top, the formation energy is 4.87 eV at a charge of +1. By these runs that charge is never stable, and in a larger cell the defect may not keep it."]}, "run_times": {"this_property": ["Our DFT code, r²SCAN single point, 2 runs (8 atoms): 12 s (75 k-points) and 16 s (200 k-points) on 4 vCPUs (Intel Xeon).", "Our DFT code, r²SCAN single point with band energies, 3 runs (8 atoms): from 6 s (5×5×5 k-mesh, bands at 4 k-points) to 23 s (147 k-points, bands at 3 k-points) on 4 vCPUs, summing to 51 s.", "Our DFT code, HSE06 single point with band energies (8 atoms, 75 k-points, bands at 3 k-points): 58 s on 16 vCPUs (AMD EPYC).", "Our DFT code, r²SCAN DFPT Γ-point phonons, permittivity and Born charges with their ground state (8 atoms, 200 k-points, further k-points of its own for the field's response): 3.3 min on 4 vCPUs (AMD EPYC 9R45).", "pydefect, finite-size charge corrections, 7 runs: 2 to 3 s each on 4 vCPUs (AMD EPYC), summing to 16 s.", "Its runs, timed or not, include those on the perfect crystal, and any on an element, but not those behind its hull of competing phases."]}}